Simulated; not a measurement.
{"formula": "LaZrF7", "space_group": "P2_1", "property": "effective masses", "method": {"name": "r²SCAN without spin–orbit coupling or phonons, as the bare bands' conductivity masses, averaged over each edge's carriers at 300 K", "program": "The DFT code and BoltzTraP2 26.3.1"}, "notes": ["A carrier's mass is the harmonic mean over directions.", "The distance to the next band is the least at one k-point, among the states within 0.1 eV of the edge.", "A density-of-states mass gives the effective density of states at 300 K, and can lie under the conductivity mass where a band isn't parabolic.", "Values are capped at 50 mₑ. A heavier mass is only rough, and the interpolation's noise can make it far too light.", "Coordinates of k are in the reciprocal axes of the conventional cell.", "The remaining notes are on the crystal's structure and ground state.", "The gap of a halide in r²SCAN is typically 25 to 35% too narrow, by our tests."], "caution": "Some of these results are doubtful; see the notes after them.", "values": {"electron_mass_mₑ": 6.1, "electron_masses_by_direction_mₑ": {"along b": 3.7, "along a": 5.2, "normal to the ab plane": 43}, "electron_density_of_states_mass_mₑ": 8.4, "effective_density_of_conduction_states_at_300_K_per_cm3": 6.1e+20, "conduction_bottom_at": "Γ", "distance_to_the_next_conduction_band_eV": 0.0, "hole_mass_mₑ": 22, "hole_masses_by_direction_mₑ": {"along b": 7.8, "at 14° from a": "over 50", "at 14° from the normal to the ab plane": "over 50"}, "hole_density_of_states_mass_mₑ": 16, "effective_density_of_valence_states_at_300_K_per_cm3": 1.6e+21, "valence_top_at": "zone-boundary point k = (0.5, 0, 0)", "distance_to_the_next_valence_band_eV": 0.0}, "structure": {"cell": {"a": 6.36, "b": 5.91, "c": 8.548, "beta": 102.51}, "sites": [["La", "2a", 0.1581, 0, 0.1877], ["Zr", "2a", 0.3103, 0.0101, 0.7234], ["F", "2a", 0.0711, 0.7832, 0.7127], ["F", "2a", 0.0617, 0.6778, 0.0288], ["F", "2a", 0.1028, 0.2722, 0.7074], ["F", "2a", 0.2636, 1.0009, 0.4834], ["F", "2a", 0.3536, 0.019, 0.9637], ["F", "2a", 0.4579, 0.7449, 0.2696], ["F", "2a", 0.4552, 0.2734, 0.2564]], "relaxed_in": "r²SCAN", "starting_structure": "a calculated one from the Materials Project"}, "ground_state": {"method": "r²SCAN", "program": "dft", "energy_above_hull_meV_per_atom": 33, "magnetic_order": "none"}, "notes_on_the_results": {"notes": ["Holes, whose edge lies at the zone-boundary point k = (0.5, 0, 0): 7.82 mₑ along b, 190 at 14° from a and 640 at 14° from the normal to the ab plane, with a harmonic mean of 22.3. Their density-of-states mass, with all bands and valleys, is 16.1 mₑ. At the edge's own wavevector, the next band lies 0.15 eV lower. Among the states within 0.1 eV of the edge, that vertical distance falls to zero."], "on_the_method": {"known_error": "We have no test on bands as narrow as its electrons' and holes', whose masses depend strongly on the functional, and whose real carriers often hop as small polarons."}}, "run_times": {"this_property": ["r²SCAN single point with band energies, 4 runs (18 atoms, 36 k-points): from 13 s (bands at 56 k-points) to 44 s (bands at 320 k-points) on 16 vCPUs (AMD EPYC), summing to 2.2 min.", "BoltzTraP2, band interpolation and Boltzmann transport (18 atoms, 20 bands, 310 irreducible k-points): 8 s on 4 vCPUs (AMD EPYC).", "Together these used 37 vCPU-minutes."]}}